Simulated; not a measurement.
{"formula": "Mo4AlGeC2", "space_group": "P-6m2", "property": "electric field gradients and quadrupole couplings", "method": {"name": "r²SCAN", "program": "dft", "known_error": "In our tests on 74 crystals, 83 quadrupole couplings of various elements lay typically 10% from the measured ones, and within 25% four times in five, though small ones can be far off."}, "notes": ["The gradients are for atoms at rest. Vzz is the tensor's principal value of largest size. A coupling is the size of eQVzz/h, for the isotope's tabulated quadrupole moment Q (Stone, IAEA, INDC(NDS)-0833, 2021). A site's number counts its element's sites in the structure's order."], "structure": {"cell": {"a": 3.073, "c": 12.988}, "sites": [["Mo", "2g", 0, 0, 0.3452], ["Mo", "2h", "1/3", "2/3", 0.1667], ["Al", "1a", 0, 0, 0], ["Ge", "1d", "1/3", "2/3", 0.5], ["C", "2i", "2/3", "1/3", 0.2547]], "relaxed_in": "r²SCAN", "starting_structure": "a calculated one from the Open Quantum Materials Database"}, "values": {"sites": {"Mo1": {"Vzz_1e21_V_per_m2": 1.11, "asymmetry": 0.0, "isotope": "95Mo", "quadrupole_coupling_size_MHz": 0.59, "highest_NQR_line_MHz": 0.177}, "Mo2": {"Vzz_1e21_V_per_m2": 0.32, "asymmetry": 0.0, "isotope": "95Mo", "quadrupole_coupling_size_MHz": 0.168, "highest_NQR_line_MHz": 0.05}, "Al": {"Vzz_1e21_V_per_m2": -4.22, "asymmetry": 0.0, "Vzz_axis": "along c", "isotope": "27Al", "quadrupole_coupling_size_MHz": 15.0, "highest_NQR_line_MHz": 4.49}, "Ge": {"Vzz_1e21_V_per_m2": -14.6, "asymmetry": 0.0, "isotope": "73Ge", "quadrupole_coupling_size_MHz": 69.4, "highest_NQR_line_MHz": 11.6}, "C": {"Vzz_1e21_V_per_m2": 0.17, "asymmetry": 0.0}}}, "ground_state": {"method": "r²SCAN", "program": "dft", "energy_above_hull_meV_per_atom": 96, "magnetic_order": "none"}, "notes_on_the_results": {"notes": ["By Löwdin's projections, Al's p orbital along the axis of Vzz holds 0.94 electrons, and the two across it 0.64 each on average. These counts move charge from anions to cations, so they compare only between sites with like neighbours, and to about 0.03 electron. In our tests such counts followed large changes of a gradient, but not always those of about 10%.", "At Mo1, Mo2, Ge and C, a coarser mesh of k-points may change the gradient by up to a quarter, or by 0.04 × 10²¹ V/m² where it is small."]}, "run_times": {"this_property": ["r²SCAN single point with electric field gradients (8 atoms, 5,103 k-points): 13 s on 16 vCPUs (AMD EPYC).", "r²SCAN single point with electric field gradients (8 atoms, 2,205 k-points): 25 s on 4 vCPUs (AMD EPYC).", "r²SCAN single point (8 atoms, 1,024 k-points): 20 s on 4 vCPUs (AMD EPYC).", "Together these used 6.5 vCPU-minutes."]}}